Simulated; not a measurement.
{"material": "β-Al₀.₅Ga₁.₅O₃/β-Al₀.₂₅In₀.₅Ga₁.₂₅O₃ on β-Ga₂O₃(010)", "family": "junctions of β-Ga₂O₃'s alloys", "design": {"substrate": "beta-Ga2O3", "face": "010", "first": "beta-Al0.5Ga1.5O3", "second": "beta-Al0.25In0.5Ga1.25O3"}, "junction": "β-Al₀.₅Ga₁.₅O₃/β-Al₀.₂₅In₀.₅Ga₁.₂₅O₃ on β-Ga₂O₃(010)", "structure": "β-gallia", "substrate": "β-Ga₂O₃", "face": "(010)", "method": {"program": "dft", "version": "0.2.0 for most permittivities and relaxations of superlattices", "settings": "PAW at 520 eV. Each layer is relaxed in r²SCAN as a strained bulk crystal. Its band edges are those of a dielectric-dependent hybrid, which is PBE0 with its share of exact exchange set once to the inverse of the layer's electronic permittivity in r²SCAN. r²SCAN adds the shifts from a finer k-mesh and from spin–orbit coupling. The potentials at the atoms of an r²SCAN superlattice line up the two layers, whose middles are held while the interfaces relax, and the barriers are the mean of its two interfaces'."}, "check_against_measurements": {"summary": "The barrier for electrons was compared with 10 measured junctions of β-(Al,Ga)₂O₃ on β-Ga₂O₃ (Bhuiyan et al., 2020, 2021 and 2023; Wakabayashi et al., 2018), each a valence offset from photoemission plus measured gaps, with up to 52% Al, which was rounded to eighths. Its mean error was 0.07 eV in a value and 0.12 eV in a change between two junctions, but nine of the ten come from one laboratory and are uncertain by 0.15 to 0.2 eV, and four are on (100), which isn't offered here since its calculated value depends by up to 0.2 eV on where the alloy's cell is cut. The barrier for holes, on which the type of alignment rests, failed its check, and the face's effect, alloys with In or more Al, other substrates and the gaps are unchecked.", "properties": {"barrier for electrons": {"bar": "met", "least_change_taken_as_resolved": "0.2 eV"}}, "failed": {"barrier for holes": "an error in a change of 0.133 eV, against a bar of 0.06 and 0.125 for predicting no change"}}, "warnings": "An alloy is one small ordered cell, the interfaces are undoped, and the atoms don't vibrate. Whether a layer could be grown, or would relax its strain, separate or take another structure, is untested.", "definitions": "The barrier for electrons is the second layer's conduction edge less the first's, and that for holes is the first's valence edge less the second's. Of the four methods, the last is the result, and the only one that the check against measurements speaks of. The substrate only sets the lattice in the plane. Strain is positive under tension, against a lattice that in an alloy is interpolated linearly between calculated ones.", "barriers_from_the_first_layer_into_the_second_eV": {"r²SCAN": {"electrons": -0.71, "holes": 0.019}, "HSE06": {"electrons": -0.727, "holes": -0.003}, "dielectric-dependent hybrid": {"electrons": -0.777, "holes": -0.082}, "that hybrid with spin–orbit coupling": {"electrons": -0.777, "holes": -0.081}}, "calculated_alignment": "between straddling and staggered, as one barrier is under 0.1 eV", "layers": [{"material": "β-Al₀.₅Ga₁.₅O₃", "is_an_ordered_model_of_an_alloy": true, "strains_along_the_cell_vectors_in_the_plane_percent": [0.83, 0.92], "principal_strains_in_the_plane_percent": [0.82, 0.96], "strain_along_the_growth_percent": -0.83, "mean_bonds_A": {"Al–O": 1.945, "Ga–O": 1.995, "Ga–O in tetrahedra": 1.848}, "electronic_permittivity_r2scan": 3.57, "share_of_exact_exchange": 0.28, "orbitals_of_the_edges_r2scan": {"valence": {"O 2p": 0.983, "Ga 4p": 0.006, "Ga 3d": 0.006}, "conduction": {"O 2s": 0.303, "O 2p": 0.046, "Al 3s": 0.075, "Ga 4s": 0.559, "Ga 4p": 0.016}}, "gap_eV": {"r²SCAN": 3.278, "HSE06": 4.406, "dielectric-dependent hybrid": 5.439, "that hybrid with spin–orbit coupling": 5.44}, "structure_before_relaxing_A": {"symbols": ["O", "O", "O", "O", "O", "O", "O", "O", "O", "O", "O", "O", "Al", "Al", "Ga", "Ga", "Ga", "Ga", "Ga", "Ga"], "cell": [[5.809, 0.0, 0.0], [-2.925066, 11.899769, 0.0], [0.0, 0.0, 2.991042]], "positions": [[0.156354, 1.963462, 0.0], [2.764431, 2.05866, 0.0], [0.04208, 5.902285, 0.0], [2.841854, 5.997484, 0.0], [0.119503, 9.841109, 0.0], [2.72758, 9.936307, 0.0], [4.304387, 0.047599, 1.495521], [1.582036, 3.891225, 1.495521], [4.190113, 3.986423, 1.495521], [-1.306179, 7.913346, 1.495521], [1.301898, 8.008545, 1.495521], [-1.420453, 11.85217, 1.495521], [2.990452, 4.045922, 0.0], [-0.106518, 7.853848, 0.0], [1.356015, 1.903963, 1.495521], [1.527919, 9.995806, 1.495521], [4.354899, 1.070979, 0.0], [-1.470965, 10.82879, 0.0], [-0.008432, 4.878905, 1.495521], [2.892366, 7.020864, 1.495521]]}, "structure_after_relaxing_A": {"symbols": ["O", "O", "O", "O", "O", "O", "O", "O", "O", "O", "O", "O", "Al", "Al", "Ga", "Ga", "Ga", "Ga", "Ga", "Ga"], "cell": [[5.809, 0.0, 0.0], [-2.925066, 11.899769, 0.0], [0.0, 0.0, 2.982012]], "positions": [[0.155898, 1.981749, 0.0], [2.794061, 2.137197, 0.0], [0.035914, 5.950538, 0.0], [2.84802, 5.949231, 0.0], [0.089873, 9.762572, 0.0], [2.728036, 9.91802, 0.0], [4.297626, 0.031885, 1.491006], [1.61184, 3.928555, 1.491006], [4.146273, 4.044425, 1.491006], [-1.262339, 7.855344, 1.491006], [1.272094, 7.971214, 1.491006], [-1.413692, 11.867884, 1.491006], [2.977465, 4.0897, 0.0], [-0.093531, 7.810069, 0.0], [1.386395, 1.920402, 1.491006], [1.497539, 9.979367, 1.491006], [4.353545, 1.100213, 0.0], [-1.469611, 10.799557, 0.0], [-0.017654, 4.879998, 1.491006], [2.901588, 7.019771, 1.491006]]}}, {"material": "β-Al₀.₂₅In₀.₅Ga₁.₂₅O₃", "is_an_ordered_model_of_an_alloy": true, "strains_along_the_cell_vectors_in_the_plane_percent": [-1.38, -2.45], "principal_strains_in_the_plane_percent": [-3.1, -1.11], "strain_along_the_growth_percent": 1.56, "mean_bonds_A": {"In–O": 2.13, "Al–O": 1.965, "Ga–O": 2.013, "Ga–O in tetrahedra": 1.839}, "electronic_permittivity_r2scan": 3.72, "share_of_exact_exchange": 0.269, "orbitals_of_the_edges_r2scan": {"valence": {"O 2p": 0.985, "Ga 3d": 0.011}, "conduction": {"O 2s": 0.292, "O 2p": 0.061, "In 5s": 0.196, "In 5p": 0.008, "Al 3s": 0.04, "Ga 4s": 0.389, "Ga 4p": 0.012}}, "gap_eV": {"r²SCAN": 2.587, "HSE06": 3.676, "dielectric-dependent hybrid": 4.58, "that hybrid with spin–orbit coupling": 4.582}, "structure_before_relaxing_A": {"symbols": ["O", "O", "O", "O", "O", "O", "O", "O", "O", "O", "O", "O", "In", "In", "Al", "Ga", "Ga", "Ga", "Ga", "Ga"], "cell": [[5.809, 0.0, 0.0], [-2.925066, 11.899769, 0.0], [0.0, 0.0, 3.157062]], "positions": [[0.156354, 1.963462, 0.0], [2.764431, 2.05866, 0.0], [0.04208, 5.902285, 0.0], [2.841854, 5.997484, 0.0], [0.119503, 9.841109, 0.0], [2.72758, 9.936307, 0.0], [4.304387, 0.047599, 1.578531], [1.582036, 3.891225, 1.578531], [4.190113, 3.986423, 1.578531], [-1.306179, 7.913346, 1.578531], [1.301898, 8.008545, 1.578531], [-1.420453, 11.85217, 1.578531], [2.990452, 4.045922, 0.0], [-0.106518, 7.853848, 0.0], [1.356015, 1.903963, 1.578531], [1.527919, 9.995806, 1.578531], [4.354899, 1.070979, 0.0], [-1.470965, 10.82879, 0.0], [-0.008432, 4.878905, 1.578531], [2.892366, 7.020864, 1.578531]]}, "structure_after_relaxing_A": {"symbols": ["O", "O", "O", "O", "O", "O", "O", "O", "O", "O", "O", "O", "In", "In", "Al", "Ga", "Ga", "Ga", "Ga", "Ga"], "cell": [[5.809, 0.0, 0.0], [-2.925066, 11.899769, 0.0], [0.0, 0.0, 3.165765]], "positions": [[0.203464, 1.845783, -0.0], [2.67586, 1.873616, 0.0], [0.049843, 5.74516, -0.0], [2.825002, 6.118782, 0.0], [0.179458, 10.02687, -0.0], [2.751245, 10.048528, -0.0], [4.339961, 0.11527, 1.582882], [1.483257, 3.700347, 1.582882], [4.283417, 3.840409, 1.582882], [-1.41233, 8.013077, 1.582882], [1.376556, 8.134524, 1.582882], [-1.459439, 11.873457, 1.582882], [2.944301, 4.003379, 0.0], [-0.081469, 7.884607, -0.0], [1.30467, 1.785459, 1.582882], [1.595114, 10.135021, 1.582882], [4.351385, 1.062431, 0.0], [-1.442604, 10.926703, -0.0], [0.000137, 4.782432, 1.582882], [2.871512, 7.081836, 1.582882]]}}], "superlattice": {"thicknesses_A": {"β-Al₀.₂₅In₀.₅Ga₁.₂₅O₃": 11.1, "β-Al₀.₅Ga₁.₅O₃": 10.4}, "atoms_held": [2, 5, 9, 12, 16, 19, 22, 25, 29, 32, 36, 39, 44, 47, 50, 53, 58, 61, 64, 67, 71, 74, 78, 81, 85, 88, 93, 96, 100, 103, 107, 110, 113, 116, 121, 124, 127, 130, 135, 138], "structure_before_relaxing_A": {"symbols": ["O", "O", "O", "O", "O", "O", "O", "O", "O", "O", "O", "O", "O", "O", "O", "O", "O", "O", "O", "O", "O", "O", "O", "O", "O", "O", "O", "O", "O", "O", "O", "O", "O", "O", "O", "O", "O", "O", "O", "O", "O", "O", "In", "In", "In", "In", "In", "In", "In", "Al", "Al", "Al", "Ga", "Ga", "Ga", "Ga", "Ga", "Ga", "Ga", "Ga", "Ga", "Ga", "Ga", "Ga", "Ga", "Ga", "Ga", "Ga", "Ga", "Ga", "O", "O", "O", "O", "O", "O", "O", "O", "O", "O", "O", "O", "O", "O", "O", "O", "O", "O", "O", "O", "O", "O", "O", "O", "O", "O", "O", "O", "O", "O", "O", "O", "O", "O", "O", "O", "O", "O", "O", "O", "O", "O", "Al", "Al", "Al", "Al", "Al", "Al", "Al", "Ga", "Ga", "Ga", "Ga", "Ga", "Ga", "Ga", "Ga", "Ga", "Ga", "Ga", "Ga", "Ga", "Ga", "Ga", "Ga", "Ga", "Ga", "Ga", "Ga", "Ga"], "cell": [[5.809, 0.0, 0.0], [-2.925066, 11.899769, 0.0], [0.0, 0.0, 21.51722]], "positions": [[0.203464, 1.845783, 0.0], [0.203464, 1.845783, 3.165765], [0.203464, 1.845783, 6.33153], [0.203464, 1.845783, 9.497295], [2.67586, 1.873616, 3.165765], [2.67586, 1.873616, 6.33153], [2.67586, 1.873616, 9.497295], [0.049843, 5.74516, 0.0], [0.049843, 5.74516, 3.165765], [0.049843, 5.74516, 6.33153], [0.049843, 5.74516, 9.497295], [2.825002, 6.118782, 3.165765], [2.825002, 6.118782, 6.33153], [2.825002, 6.118782, 9.497295], [0.179458, 10.02687, 0.0], [0.179458, 10.02687, 3.165765], [0.179458, 10.02687, 6.33153], [0.179458, 10.02687, 9.497295], [2.751245, 10.048528, 3.165765], [2.751245, 10.048528, 6.33153], [2.751245, 10.048528, 9.497295], [4.339961, 0.11527, 1.582882], [4.339961, 0.11527, 4.748647], [4.339961, 0.11527, 7.914412], [1.483257, 3.700347, 1.582882], [1.483257, 3.700347, 4.748647], [1.483257, 3.700347, 7.914412], [1.483257, 3.700347, 11.080177], [4.283417, 3.840409, 1.582882], [4.283417, 3.840409, 4.748647], [4.283417, 3.840409, 7.914412], [-1.41233, 8.013077, 1.582882], [-1.41233, 8.013077, 4.748647], [-1.41233, 8.013077, 7.914412], [-1.41233, 8.013077, 11.080177], [1.376556, 8.134524, 1.582882], [1.376556, 8.134524, 4.748647], [1.376556, 8.134524, 7.914412], [-1.459439, 11.873457, 1.582882], [-1.459439, 11.873457, 4.748647], [-1.459439, 11.873457, 7.914412], [-1.459439, 11.873457, 11.080177], [2.944301, 4.003379, 0.0], [2.944301, 4.003379, 3.165765], [2.944301, 4.003379, 6.33153], [2.944301, 4.003379, 9.497295], [-0.081469, 7.884607, 3.165765], [-0.081469, 7.884607, 6.33153], [-0.081469, 7.884607, 9.497295], [1.30467, 1.785459, 1.582882], [1.30467, 1.785459, 4.748647], [1.30467, 1.785459, 7.914412], [1.595114, 10.135021, 1.582882], [1.595114, 10.135021, 4.748647], [1.595114, 10.135021, 7.914412], [1.595114, 10.135021, 11.080177], [4.351385, 1.062431, 0.0], [4.351385, 1.062431, 3.165765], [4.351385, 1.062431, 6.33153], [4.351385, 1.062431, 9.497295], [-1.442604, 10.926703, 3.165765], [-1.442604, 10.926703, 6.33153], [-1.442604, 10.926703, 9.497295], [0.000137, 4.782432, 1.582882], [0.000137, 4.782432, 4.748647], [0.000137, 4.782432, 7.914412], [2.871512, 7.081836, 1.582882], [2.871512, 7.081836, 4.748647], [2.871512, 7.081836, 7.914412], [2.871512, 7.081836, 11.080177], [0.155898, 1.981749, 12.571184], [0.155898, 1.981749, 15.553196], [0.155898, 1.981749, 18.535208], [2.794061, 2.137197, 12.571184], [2.794061, 2.137197, 15.553196], [2.794061, 2.137197, 18.535208], [2.794061, 2.137197, -0.0], [0.035914, 5.950538, 12.571184], [0.035914, 5.950538, 15.553196], [0.035914, 5.950538, 18.535208], [2.84802, 5.949231, 12.571184], [2.84802, 5.949231, 15.553196], [2.84802, 5.949231, 18.535208], [2.84802, 5.949231, -0.0], [0.089873, 9.762572, 12.571184], [0.089873, 9.762572, 15.553196], [0.089873, 9.762572, 18.535208], [2.728036, 9.91802, 12.571184], [2.728036, 9.91802, 15.553196], [2.728036, 9.91802, 18.535208], [2.728036, 9.91802, -0.0], [4.297626, 0.031885, 11.080178], [4.297626, 0.031885, 14.062189], [4.297626, 0.031885, 17.044202], [4.297626, 0.031885, 20.026213], [1.61184, 3.928555, 14.062189], [1.61184, 3.928555, 17.044202], [1.61184, 3.928555, 20.026213], [4.146273, 4.044425, 11.080178], [4.146273, 4.044425, 14.062189], [4.146273, 4.044425, 17.044202], [4.146273, 4.044425, 20.026213], [-1.262339, 7.855344, 14.062189], [-1.262339, 7.855344, 17.044202], [-1.262339, 7.855344, 20.026213], [1.272094, 7.971214, 11.080178], [1.272094, 7.971214, 14.062189], [1.272094, 7.971214, 17.044202], [1.272094, 7.971214, 20.026213], [-1.413692, 11.867884, 14.062189], [-1.413692, 11.867884, 17.044202], [-1.413692, 11.867884, 20.026213], [2.977465, 4.0897, 12.571184], [2.977465, 4.0897, 15.553196], [2.977465, 4.0897, 18.535208], [-0.093531, 7.810069, 12.571184], [-0.093531, 7.810069, 15.553196], [-0.093531, 7.810069, 18.535208], [-0.093531, 7.810069, -0.0], [1.386395, 1.920402, 11.080178], [1.386395, 1.920402, 14.062189], [1.386395, 1.920402, 17.044202], [1.386395, 1.920402, 20.026213], [1.497539, 9.979367, 14.062189], [1.497539, 9.979367, 17.044202], [1.497539, 9.979367, 20.026213], [4.353545, 1.100213, 12.571184], [4.353545, 1.100213, 15.553196], [4.353545, 1.100213, 18.535208], [-1.469611, 10.799557, 12.571184], [-1.469611, 10.799557, 15.553196], [-1.469611, 10.799557, 18.535208], [-1.469611, 10.799557, -0.0], [-0.017654, 4.879998, 11.080178], [-0.017654, 4.879998, 14.062189], [-0.017654, 4.879998, 17.044202], [-0.017654, 4.879998, 20.026213], [2.901588, 7.019771, 14.062189], [2.901588, 7.019771, 17.044202], [2.901588, 7.019771, 20.026213]]}, "structure_after_relaxing_A": {"symbols": ["O", "O", "O", "O", "O", "O", "O", "O", "O", "O", "O", "O", "O", "O", "O", "O", "O", "O", "O", "O", "O", "O", "O", "O", "O", "O", "O", "O", "O", "O", "O", "O", "O", "O", "O", "O", "O", "O", "O", "O", "O", "O", "In", "In", "In", "In", "In", "In", "In", "Al", "Al", "Al", "Ga", "Ga", "Ga", "Ga", "Ga", "Ga", "Ga", "Ga", "Ga", "Ga", "Ga", "Ga", "Ga", "Ga", "Ga", "Ga", "Ga", "Ga", "O", "O", "O", "O", "O", "O", "O", "O", "O", "O", "O", "O", "O", "O", "O", "O", "O", "O", "O", "O", "O", "O", "O", "O", "O", "O", "O", "O", "O", "O", "O", "O", "O", "O", "O", "O", "O", "O", "O", "O", "O", "O", "Al", "Al", "Al", "Al", "Al", "Al", "Al", "Ga", "Ga", "Ga", "Ga", "Ga", "Ga", "Ga", "Ga", "Ga", "Ga", "Ga", "Ga", "Ga", "Ga", "Ga", "Ga", "Ga", "Ga", "Ga", "Ga", "Ga"], "cell": [[5.809, 0.0, 0.0], [-2.925066, 11.899769, 0.0], [0.0, 0.0, 21.51722]], "positions": [[0.16403, 1.89917, 0.133369], [0.20232, 1.838824, 3.18658], [0.203464, 1.845783, 6.33153], [0.169439, 1.905077, 9.414455], [2.678898, 1.897982, 3.164918], [2.67586, 1.873616, 6.33153], [2.699967, 1.922368, 9.44045], [0.043493, 5.946609, 0.061937], [0.094163, 5.768671, 3.199359], [0.049843, 5.74516, 6.33153], [0.028802, 5.714803, 9.479533], [2.885659, 6.18222, 3.13897], [2.825002, 6.118782, 6.33153], [2.84908, 6.168978, 9.486899], [0.10154, 9.816103, 0.033636], [0.165663, 10.002096, 3.171327], [0.179458, 10.02687, 6.33153], [0.16147, 9.976503, 9.494867], [2.756648, 9.984923, 3.168005], [2.751245, 10.048528, 6.33153], [2.745225, 9.989003, 9.476305], [4.314337, 0.051426, 1.633019], [4.339961, 0.11527, 4.748647], [4.332118, 0.084958, 7.897751], [1.495952, 3.753516, 1.593215], [1.483257, 3.700347, 4.748647], [1.50788, 3.718682, 7.921791], [1.561488, 3.852035, 11.176769], [4.33079, 3.905133, 1.59589], [4.283417, 3.840409, 4.748647], [4.27495, 3.845733, 7.925995], [-1.291431, 7.959152, 1.38859], [-1.41233, 8.013077, 4.748647], [-1.405113, 8.031281, 7.930745], [-1.338894, 7.919063, 11.259421], [1.30827, 8.079602, 1.469966], [1.376556, 8.134524, 4.748647], [1.353786, 8.121248, 7.929467], [-1.457161, 11.868465, 1.607014], [-1.459439, 11.873457, 4.748647], [-1.459225, 11.882097, 7.911258], [-1.431717, 11.847944, 11.029348], [3.006733, 4.047145, -0.003243], [2.955141, 4.055082, 3.153644], [2.944301, 4.003379, 6.33153], [2.985107, 4.063615, 9.550715], [-0.108052, 7.87107, 3.12124], [-0.081469, 7.884607, 6.33153], [-0.117019, 7.829398, 9.556328], [1.329411, 1.8166, 1.643599], [1.30467, 1.785459, 4.748647], [1.326576, 1.811216, 7.884039], [1.543304, 10.05997, 1.617703], [1.595114, 10.135021, 4.748647], [1.579439, 10.098152, 7.897461], [1.535749, 10.057139, 11.018036], [4.351269, 1.037175, 0.090826], [4.345472, 1.06992, 3.175082], [4.351385, 1.062431, 6.33153], [4.348329, 1.053181, 9.453833], [-1.458903, 10.912951, 3.178597], [-1.442604, 10.926703, 6.33153], [-1.458555, 10.889873, 9.45801], [0.03656, 4.880081, 1.577233], [0.000137, 4.782432, 4.748647], [0.006126, 4.766602, 7.901339], [2.904016, 7.157969, 1.55201], [2.871512, 7.081836, 4.748647], [2.871881, 7.103383, 7.902069], [2.878661, 7.054382, 11.114432], [0.163173, 1.935866, 12.541779], [0.155898, 1.981749, 15.553196], [0.160381, 1.922789, 18.545865], [2.780722, 2.107258, 12.577497], [2.794061, 2.137197, 15.553196], [2.782598, 2.119481, 18.543098], [2.705513, 1.919994, 0.118037], [0.049935, 5.974389, 12.559847], [0.035914, 5.950538, 15.553196], [0.065585, 5.991139, 18.516957], [2.829662, 5.918749, 12.561204], [2.84802, 5.949231, 15.553196], [2.850378, 5.963539, 18.559991], [2.828815, 6.117399, 0.059331], [0.097023, 9.79796, 12.578398], [0.089873, 9.762572, 15.553196], [0.09113, 9.777378, 18.533874], [2.713757, 9.973566, 12.547129], [2.728036, 9.91802, 15.553196], [2.719742, 9.917122, 18.557166], [2.717391, 9.98144, 0.073302], [4.318795, 0.077785, 11.017639], [4.296542, 0.046187, 14.052785], [4.297626, 0.031885, 17.044202], [4.300245, 0.044968, 20.060865], [1.606666, 3.922684, 14.072319], [1.61184, 3.928555, 17.044202], [1.550008, 3.878956, 19.918339], [4.214956, 3.965659, 11.251261], [4.151606, 4.045775, 14.090936], [4.146273, 4.044425, 17.044202], [4.25781, 4.005444, 19.844187], [-1.269097, 7.852413, 14.09166], [-1.262339, 7.855344, 17.044202], [-1.234602, 7.873659, 20.012987], [1.312271, 8.043302, 11.183065], [1.275432, 7.976742, 14.070709], [1.272094, 7.971214, 17.044202], [1.272447, 8.008317, 20.042384], [-1.416594, 11.8571, 14.054749], [-1.413692, 11.867884, 17.044202], [-1.43128, 11.83471, 20.060577], [2.962964, 4.042435, 12.636772], [2.977465, 4.0897, 15.553196], [2.97015, 4.074072, 18.486149], [-0.081807, 7.852941, 12.636493], [-0.093531, 7.810069, 15.553196], [-0.08443, 7.842743, 18.51627], [-0.071238, 7.872035, -0.023789], [1.32981, 1.855121, 10.999811], [1.379993, 1.894003, 14.047463], [1.386395, 1.920402, 17.044202], [1.326164, 1.857336, 20.076698], [1.499997, 10.008223, 14.052353], [1.497539, 9.979367, 17.044202], [1.500541, 10.018589, 20.068572], [4.343444, 1.099556, 12.543526], [4.353545, 1.100213, 15.553196], [4.336669, 1.092833, 18.548656], [-1.466068, 10.80861, 12.543316], [-1.469611, 10.799557, 15.553196], [-1.476969, 10.803666, 18.545949], [-1.46226, 10.827528, 0.085335], [-0.00719, 4.842253, 11.111799], [-0.017037, 4.88963, 14.056533], [-0.017654, 4.879998, 17.044202], [0.012774, 4.940275, 20.009692], [2.899251, 7.008965, 14.055194], [2.901588, 7.019771, 17.044202], [2.913219, 7.090755, 20.021639]]}}, "run_times": ["r²SCAN relaxation of a strained layer in the DFT code, 2 runs (20 atoms): 35 to 44 s each on 16 vCPUs (AMD EPYC).", "r²SCAN bands and permittivity of a strained layer in the DFT code, 2 runs (20 atoms): 293 to 620 s each on 16 vCPUs (AMD EPYC, Intel Xeon).", "r²SCAN, HSE06, dielectric-dependent hybrid and spin–orbit levels of a strained layer in the DFT code, 2 runs (20 atoms): 68 to 257 s each on 16 vCPUs (AMD EPYC, Intel Xeon).", "r²SCAN relaxation of the superlattice (140 atoms): 149 s on 16 vCPUs (Intel Xeon)."]}